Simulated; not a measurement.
{"formula": "La2Rh8As", "space_group": "Amm2", "property": "electric field gradients and quadrupole couplings", "method": {"name": "r²SCAN", "program": "dft", "known_error": "In our tests on 74 crystals, 83 quadrupole couplings of various elements lay typically 10% from the measured ones, and within 25% four times in five, though small ones can be far off."}, "notes": ["The gradients are for atoms at rest. Vzz is the tensor's principal value of largest size. A coupling is the size of eQVzz/h, for the isotope's tabulated quadrupole moment Q (Stone, IAEA, INDC(NDS)-0833, 2021). A site's number counts its element's sites in the structure's order."], "values": {"sites": {"La": {"Vzz_1e21_V_per_m2": 3.91, "asymmetry": 0.51, "isotope": "139La", "quadrupole_coupling_size_MHz": 19.5, "highest_NQR_line_MHz": 4.06}, "Rh1": {"Vzz_1e21_V_per_m2": -1.16, "asymmetry": 0.13}, "Rh2": {"Vzz_1e21_V_per_m2": -4.66, "asymmetry": 0.41}, "Rh3": {"Vzz_1e21_V_per_m2": -2.47, "asymmetry": 0.34}, "Rh4": {"Vzz_1e21_V_per_m2": -2.93, "asymmetry": 0.23}, "Rh5": {"Vzz_1e21_V_per_m2": -2.68, "asymmetry": 0.35}, "As": {"Vzz_1e21_V_per_m2": -4.27, "asymmetry": 0.1, "Vzz_axis": "along c (towards a neighbouring Rh)", "isotope": "75As", "quadrupole_coupling_size_MHz": 32.1, "highest_NQR_line_MHz": 16.1}}}, "structure": {"cell": {"a": 4.227, "b": 17.446, "c": 5.299}, "sites": [["La", "4d", 0, 0.1205, 0], ["Rh", "2a", 0, 0, 0.4923], ["Rh", "2b", 0.5, 0, 0.1701], ["Rh", "4d", 0, 0.2051, 0.4969], ["Rh", "4e", 0.5, 0.1172, 0.4888], ["Rh", "4e", 0.5, 0.2469, 0.75], ["As", "2b", 0.5, 0, 0.7294]], "relaxed_in": "r²SCAN", "starting_structure": "a calculated one, made by putting other elements into a structure from the Materials Project or the Crystallography Open Database and relaxing it with the learned potential PET-OMat"}, "ground_state": {"method": "r²SCAN", "program": "dft", "energy_above_hull_meV_per_atom": 31, "magnetic_order": "none"}, "notes_on_the_results": {"notes": ["By Löwdin's projections, As's p orbital along the axis of Vzz holds 1.18 electrons, and the two across it 1.15 each on average. These counts move charge from anions to cations, so they compare only between sites with like neighbours, and to about 0.03 electron. In our tests an imbalance of under 0.2 electron followed the gradient poorly.", "At La, Rh1, Rh2, Rh3, Rh4 and Rh5, a coarser mesh of k-points may change the gradient by up to a quarter, or by 0.04 × 10²¹ V/m² where it is small."]}, "run_times": {"this_property": ["r²SCAN single point with electric field gradients (11 atoms, 960 k-points): 43 s on 16 vCPUs (AMD EPYC).", "r²SCAN single point with electric field gradients (11 atoms, 448 k-points): 48 s on 4 vCPUs (AMD EPYC).", "r²SCAN single point (11 atoms, 448 k-points): 53 s on 4 vCPUs (AMD EPYC).", "Together these used 18 vCPU-minutes."]}}